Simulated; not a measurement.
{"formula": "NiCu4Zn3", "space_group": "Immm", "property": "optical response and colour of a metal", "method": {"name": "r²SCAN", "program": "dft", "known_error": "In our tests on 21 metals, its reflectance near 633 nm missed the measured one by 4 percentage points in the median, but by 19 to 28 in copper, TiN and AuAl₂, and in an earlier test by 38 in VN."}, "notes": ["The spectrum is that of independent particles, without local fields or spin–orbit coupling. The free electrons' damping isn't calculated, but taken as 0.1 eV. The transitions between bands are smeared by 0.1 eV, and their lifetimes, which would smooth peaks and dips, are left out.", "A reflectance is a flat surface's at normal incidence, and the colour is that of its mirror reflection in daylight. They and ε are means over polarisations. The film is free-standing and has that mean ε, and the sunlight is AM1.5G. The sphere is far smaller than the wavelength, and a value for a range is a mean over photon energy.", "r²SCAN puts the filled d bands of Cu too high, so any transitions from them begin too low, in a true metal by some tenths of an eV.", "The lowest plasmon is taken as the first energy at which ε₁ rises through zero with an ε₂ under 2, or under 5 if that zero is sharp. The strongest peak of energy loss can lie far higher. Over 8 eV ε₁ often grazes zero, so the plasmon can be many eV wide, and another zero could have counted. Its energy hasn't been tested against measurement."], "values": {"unscreened_plasma_energy_of_free_electrons_eV": 7.1, "least_unscreened_plasma_energy_over_polarisations_eV": 5.98, "polarisation_of_plasmon_and_onset": "along a", "lowest_plasmon_eV": 10.82, "interband_onset_eV": null, "reflectance_percent": {"450 nm": 54, "550 nm": 69, "633 nm": 71, "650 nm": 72}, "permittivity_at_633_nm": {"ε1": -13, "ε2": 13}, "interband_ε2": {"0.5 eV": 81, "0.75 eV": 39, "1 eV": 29, "1.25 eV": 21, "1.5 eV": 14, "2 eV": 12, "3 eV": 8.6, "5 eV": 7.1}, "plasmonic_quality_−ε1/ε2_at_633_nm": 1.0, "colour_CIELAB": {"L*": 86, "a*": -3, "b*": 12, "C*": 12}, "sunlight_absorbed_by_an_opaque_piece_percent": 25, "daylight_through_a_10_nm_film_percent": 33, "width_of_hyperbolic_range_eV": 0.0, "absorption_of_a_small_sphere_in_water_um2_per_um3": {"400 to 700 nm": 24, "700 to 1350 nm": 2.6}, "mean_interband_ε2_from_800_to_2500_nm": 31}, "structure": {"cell": {"a": 3.478, "b": 3.69, "c": 14.899}, "sites": [["Ni", "2a", 0, 0, 0], ["Cu", "4i", 0, 0, 0.2478], ["Cu", "4j", 0.5, 0, 0.3752], ["Zn", "2c", 0.5, 0.5, 0], ["Zn", "4j", 0.5, 0, 0.1265]], "relaxed_in": "r²SCAN", "starting_structure": "a calculated one from the Alexandria database"}, "ground_state": {"method": "r²SCAN", "program": "dft", "energy_above_hull_meV_per_atom": 4, "magnetic_order": "none"}, "notes_on_the_results": {"notes": ["The free electrons' plasma energy is 7.10 eV (7.9 along a, 7.2 along b and 6.0 along c). The plasmon is given for light polarised along a, where the crystal conducts best. With the transitions between bands, the lowest plasmon lies at 10.82 eV, where that polarisation's ε₁ rises through zero and ε₂, with the free electrons' part, is 1.7.", "For light polarised along a, the ε₂ of the transitions between bands is already over 1 at 0.3 eV, the lowest energy that is looked at, so no onset is given. A clear window, in which it stays under 1 just above the plasmon, is looked for only where the plasmon lies under 5 eV.", "At 633 nm, depending on the polarisation, it reflects 71% along a, 67% along b and 75% along c, a contrast of 9 points by the unrounded values.", "The absorption of a small sphere of it in water has no strong, clear peak between 0.5 and 5 eV, but rises to 76 μm² per μm³ by 5 eV. The sphere's plasmon needs ε₁ near −3.5 and a small ε₂."]}, "run_times": {"this_property": ["r²SCAN single point with independent-particle optics (8 atoms, 675 k-points, 105 bands, k·p interpolation between the k-points): 1.9 min on 4 vCPUs (AMD EPYC)."]}}